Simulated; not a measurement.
{"formula": "La2Pt4Al3Sn", "space_group": "P-4m2", "property": "Bader charges", "method": {"name": "r²SCAN, with Bader's analysis of the density", "program": "our DFT code", "known_error": "In our tests on over 100 crystals, our DFT code's and VASP's mean charges of an element differed by 0.01 e in the median, and by about 0.3 e at most, in perchlorates, where our DFT code's match a calculation with all the electrons."}, "notes": ["Sites are numbered by element in the order of the structure's list, and are given only where an element's atoms differ by 0.05 e or more.", "A Bader charge is not an oxidation state: in a salt it's usually smaller, and in an alloy it also counts how the atoms share the space.", "Our own script averages the atoms' charges, and gives any maximum of the density on a bond between two like atoms of a non-metal or metalloid to those atoms.", "Electrons between the atoms, as in an electride, count as an atom's unless the density has a maximum there.", "The values leave out spin–orbit coupling."], "structure": {"cell": {"a": 4.43, "c": 10.33}, "sites": [["La", "2g", 0, 0.5, 0.2445], ["Pt", "1a", 0, 0, 0], ["Pt", "1b", 0.5, 0.5, 0], ["Pt", "2g", 0, 0.5, 0.642], ["Al", "1c", 0.5, 0.5, 0.5], ["Al", "2g", 0, 0.5, 0.8817], ["Sn", "1d", 0, 0, 0.5]], "relaxed_in": "r²SCAN", "starting_structure": "a calculated one from the Alexandria database"}, "values": {"mean_charges_e": {"La": 1.66, "Pt": -2.26, "Al": 1.79, "Sn": 0.37}, "charges_of_unlike_sites_e": {"Pt1": -2.0, "Pt2": -2.01, "Pt3": -2.52, "Al1": 1.59, "Al2": 1.89}, "mean_basin_volumes_Å3": {"La": 21.3, "Pt": 29.4, "Al": 7.6, "Sn": 19.5}}, "ground_state": {"method": "r²SCAN", "program": "our DFT code", "energy_above_hull_meV_per_atom": 25, "magnetic_order": "none"}, "run_times": {"this_property": ["Our DFT code, r²SCAN single point with Bader charges (10 atoms, 432 k-points): 45 s on 4 vCPUs (AMD EPYC)."]}}